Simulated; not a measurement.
{"material": "amorphous C₆₄H₂₆B₁₀ at 2.076 g/cm³", "nominal_atomic_percent": {"B": 10.0, "C": 64.0, "H": 26.0}, "how_its_cells_were_made": "Learned potentials (NEPs) cooled 6 melts of about 122 atoms (starting temperature 4000 K) at 8.8 to 140 K/ps, at the stated density. Of several coolings of each, the amorphous one of lowest energy was annealed by the learned potential PET-MAD. The amorphous ones were 6 from NEP89. VASP, in r²SCAN+rVV10 without spin, then relaxed each glass's atoms at 0 K. Springs hindered gas molecules from forming while it was hot. The density is an input. So fast a quench leaves far more dangling bonds than a real film has, and the composition may really crystallise or unmix.", "cell": "Number 5 of 6. One cell's values scatter about the glass's.", "atoms_in_the_cell": {"B": 12, "C": 78, "H": 32}, "structure": {"method": "A learned potential's quench, last relaxed in r²SCAN+rVV10 by our DFT code.", "cubic_cell_side_angstrom": 9.579, "positions_angstrom": {"B": [[6.36, 8.25, 2.39], [8.93, 5.49, 7.84], [8.26, 3.62, 5.2], [3.4, 1.52, 1.53], [2.51, 4.49, 1.44], [7.25, 2.49, 1.42], [0.72, 6.55, 1.59], [4.77, 4.95, 5.97], [7.93, 1.86, 8.58], [3.27, 7.08, 4.46], [2.61, 4.34, 5.25], [2.96, 2.02, 7.58]], "C": [[7.73, 7.62, 2.43], [8.02, 6.51, 5.16], [0.73, 4.81, 7.74], [7.19, 9.05, 0.1], [8.82, 8.43, 2.48], [5.36, 7.38, 6.72], [2.22, 5.82, 4.64], [1.94, 1.92, 1.5], [0.47, 8.03, 1.9], [0.99, 1.22, 6.45], [2.78, 8.52, 1.58], [0.07, 3.38, 1.23], [8.27, 2.07, 5.5], [1.44, 2.33, 7.28], [1.1, 0.85, 1.82], [8.68, 0.22, 3.09], [2.54, 3.11, 4.26], [2.48, 9.17, 7.8], [6.12, 8.89, 0.97], [8.82, 4.52, 0.85], [3.49, 4.23, 6.52], [5.36, 4.9, 8.89], [8.8, 2.36, 1.77], [7.0, 0.13, 8.48], [7.43, 1.43, 6.6], [5.4, 1.36, 3.26], [1.69, 0.04, 6.6], [2.0, 6.88, 7.32], [5.28, 2.63, 6.49], [1.92, 5.53, 7.76], [3.19, 4.86, 7.92], [3.4, 0.16, 4.23], [3.02, 7.71, 7.7], [2.15, 6.05, 1.38], [5.8, 3.84, 5.93], [3.86, 9.56, 1.69], [4.8, 6.95, 4.15], [3.07, 7.13, 1.43], [9.14, 4.46, 4.25], [4.52, 9.55, 3.21], [4.4, 7.14, 7.99], [9.5, 0.29, 4.37], [3.95, 3.94, 1.98], [7.79, 6.42, 1.71], [7.63, 4.2, 0.16], [6.04, 1.47, 6.86], [4.65, 0.41, 8.87], [9.0, 5.78, 1.43], [5.42, 6.35, 5.53], [1.47, 3.28, 1.31], [5.84, 2.06, 1.94], [3.87, 3.58, 3.51], [3.24, 1.66, 4.32], [5.4, 8.34, 3.59], [1.48, 9.0, 1.78], [4.88, 9.42, 0.58], [1.58, 8.61, 5.62], [9.36, 1.19, 2.19], [6.86, 5.82, 5.3], [9.52, 1.25, 5.4], [9.26, 5.82, 4.87], [0.62, 3.41, 7.49], [3.27, 0.76, 8.45], [7.41, 2.81, 9.45], [2.86, 8.57, 4.74], [0.72, 8.81, 4.52], [6.58, 6.05, 1.1], [0.92, 6.27, 5.22], [4.37, 5.67, 8.36], [8.62, 6.93, 8.3], [6.97, 4.38, 5.49], [4.5, 2.63, 1.35], [6.53, 5.11, 0.11], [3.97, 2.85, 6.85], [8.08, 0.64, 7.65], [4.34, 2.21, 3.79], [1.06, 7.34, 6.26], [5.76, 0.61, 8.02]], "H": [[0.62, 7.94, 3.9], [6.03, 8.71, 4.42], [9.01, 0.1, 7.57], [6.35, 7.42, 7.16], [4.9, 7.68, 8.78], [1.66, 8.99, 8.53], [9.46, 7.48, 8.73], [5.14, 8.38, 6.34], [8.18, 7.52, 7.5], [7.64, 0.48, 3.24], [5.2, 3.84, 8.72], [8.47, 4.54, 3.38], [7.83, 6.9, 9.04], [8.03, 7.59, 5.25], [6.18, 1.21, 4.0], [5.69, 6.62, 1.31], [8.19, 8.78, 0.38], [2.0, 5.6, 3.58], [4.65, 2.77, 0.28], [9.15, 3.19, 7.29], [0.08, 7.62, 6.62], [4.43, 4.37, 4.04], [7.71, 1.85, 4.57], [4.71, 4.72, 1.91], [8.01, 4.82, 7.48], [4.99, 6.17, 3.41], [0.5, 4.08, 3.9], [2.7, 0.95, 9.37], [4.12, 6.91, 1.31], [6.03, 1.23, 1.26], [3.06, 4.03, 8.62], [1.72, 3.06, 3.56]]}}, "density": {"method": "It's an input.", "g_per_cm3": 2.08}, "pressure": {"method": "The static pressure at that density, in r²SCAN+rVV10 by our DFT code.", "known_error": "It was within 1.5 GPa of VASP's in 19 films. It depends on the quench, and isn't a prediction of a deposited film's stress.", "gpa": 5.5}, "thermal_conductivity": {"method": "Calculated by the harmonic theory of Allen and Feldman, in r²SCAN+rVV10 without spin, by our plane-wave PAW DFT code. That relaxed the cell's atoms again at its volume, to 0.003 eV/Å, and found its force constants by perturbation theory, at 500 eV and the k-point (¼, ¼, ¼). They were interpolated to 4×4×4 wavevectors. The long-ranged forces of the Born charges are left out in this cell, and the levels there are smeared by 0.05 eV. A mode's diffusivity sums its couplings to the others by the heat flux, and we gave that sum's delta function a Gaussian's standard deviation of 2.6 meV, which is four spacings of the lower half of the modes. The modes have Bose–Einstein statistics, and the structure is frozen at every temperature. Anharmonicity, the long free paths of sound waves, any electrons' heat and a film's interfaces are left out.", "known_error": "It failed its check, and can read far too low. For 17 films of silicon nitride, silicon and carbon at room temperature, it gave a median 0.7 of the measured value, and 0.4 to 1.0 for eight in ten. It told them apart no better than one constant does. Hydrogenated silicon came out at a third of the measured value, and a bulk diamond-like carbon at under a tenth. Three carbon films read 0.8 to 1.5 at room temperature, and 0.4 to 0.9 at 100 K.", "cautions": ["Some of these results are doubtful; see the notes after them."], "at_300_k_w_per_m_k": 1.38, "along_x_y_and_z_at_300_k_w_per_m_k": [1.58, 1.85, 0.722], "by_temperature_w_per_m_k": {"100 K": 0.416, "150 K": 0.7, "200 K": 0.964, "250 K": 1.19, "300 K": 1.38, "400 K": 1.66, "500 K": 1.85, "600 K": 1.98}, "notes_on_the_results": {"cautions": ["In this cell, halving or doubling the Gaussian changes the value at 100 K by 16%.", "Its response to a field was very uneven, or off by over 10% by the program's estimate, so it was run again without the field."]}}, "run_times": ["r²SCAN+rVV10 relaxation, perturbation theory with a field and Allen–Feldman sums in our DFT code (122 atoms): 534 s on 16 vCPUs (AMD EPYC).", "r²SCAN+rVV10 relaxation, perturbation theory and Allen–Feldman sums in our DFT code (122 atoms): 404 s on 16 vCPUs (AMD EPYC)."]}